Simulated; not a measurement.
{"formula": "Ce3Ta2N6", "space_group": "I4/mmm", "property": "relaxed structure and formation energy", "method": {"name": "r²SCAN", "program": "dft", "known_error": "On compounds other than oxides and halides in our tests, it missed measured formation enthalpies by 0.06 eV per atom and volumes by 1.6% on average."}, "notes": ["A learned potential took the relaxation's first steps, and DFT finished it. No distortion of lower symmetry was looked for, except any that an order of spins or orbitals brings, so the crystal may be unstable against one.", "The values with spin–orbit coupling rest on a further run, with no atom moved and the spins started along c. All the others leave it out.", "The hull is built from a list of measured and predicted phases of these elements, in the same method. Most of those were relaxed by a learned potential and then loosely by DFT, which in a few left the potential's cell as it was.", "In our tests the cohesive energies of 22 transition metals missed by 0.4 eV per atom on average, and a compound carries its elements' errors in proportion.", "The states at the Fermi level are averaged over about 0.1 eV.", "A label such as Ce1 counts that element's sites, in the structure's order.", "The formation energy is relative to fcc Ce, bcc Ta and N₂ molecules.", "Our list of phases has no other structure of this formula, so none was compared.", "The relaxed crystal is itself among the listed phases, one from the Materials Project.", "r²SCAN leaves the 4f electron of trivalent Ce at the Fermi level, which can make an insulator a metal. A partly filled 4f shell has several states in r²SCAN, and a calculation can end in one that is up to 0.1 eV per atom above the lowest.", "r²SCAN can give a metal moments that are too large, or that the real one lacks, and can choose the wrong order.", "The moment on Ce is the spin alone, without the orbital moment, which opposes the spin and is usually larger."], "caution": "Some of these results are doubtful; see the notes after them.", "values": {"formation_energy_eV_per_atom": -1.624, "energy_above_hull_meV_per_atom": 0, "cohesive_energy_eV_per_atom": 6.77, "band_gap_eV": 0.0, "states_at_fermi_level_per_eV_per_atom": 0.49, "unenhanced_sommerfeld_coefficient_mJ_per_K2_per_mol_of_atoms": 1.17, "density_g_per_cm3": 8.93, "volume_Å3_per_atom": 14.64, "magnetic_order": "ferromagnetic", "kind_of_order_is_decided_in_this_method": false, "net_moment_μB_per_formula_unit": 3.11, "formation_energy_with_spin_orbit_eV_per_atom": -1.622, "band_gap_with_spin_orbit_eV": 0.0, "states_at_fermi_level_with_spin_orbit_per_eV_per_atom": 0.51, "dimensions_of_bonding": 3, "is_polar": false, "nearest_neighbours_Å": {"Ta–N": 1.95, "Ce–N": 2.36}, "neighbours": {"Ce1": "8 N at 2.61 Å, 8 Ta at 3.48 Å and 2 Ce at 3.61 Å [CeN₈ cube]", "Ce2": "9 N (1 at 2.36, 4 at 2.81 and 4 at 2.87 Å), 4 Ta at 3.28 Å and 9 Ce (1 at 3.61, 4 at 3.92 and 4 at 4.03 Å)", "Ta": "5 N (1 at 1.95 and 4 at 2.04 Å) and 8 Ce (4 at 3.28 and 4 at 3.48 Å)", "N1": "1 Ta at 1.95 Å and 5 Ce (1 at 2.36 and 4 at 2.87 Å)", "N2": "2 Ta at 2.04 Å (161° apart) and 4 Ce (2 at 2.61 and 2 at 2.81 Å)"}, "shortest_distances_of_other_pairs_Å": {"Ta–Ta": 3.98}, "lowest_mixture_of_other_formulas": [{"formula": "CeTaN3", "space_group": "Pnma", "share_of_atoms": 0.455, "formation_energy_eV_per_atom": -1.554, "structure_is_from": "our own calculations"}, {"formula": "CeTaN2", "space_group": "Pnma", "share_of_atoms": 0.364, "formation_energy_eV_per_atom": -1.575, "structure_is_by_analogy": true}, {"formula": "CeN", "space_group": "Fm-3m", "share_of_atoms": 0.182, "formation_energy_eV_per_atom": -1.7, "structure_is_from": "the Materials Project"}], "energy_above_that_mixture_meV_per_atom": -36}, "structure": {"cell": {"a": 4.031, "c": 19.822}, "sites": [["Ce", "2a", 0, 0, 0], ["Ce", "4e", 0, 0, 0.182], ["Ta", "4e", 0, 0, 0.3996], ["N", "4e", 0, 0, 0.3011], ["N", "8g", 0, 0.5, 0.0834]], "relaxed_in": "r²SCAN", "before_relaxation": {"source": "a calculated one from the Materials Project", "space_group": "I4/mmm", "cell": {"a": 4.028, "c": 19.807}, "sites": [["Ce", "2a", 0, 0, 0], ["Ce", "4e", 0, 0, 0.1826], ["Ta", "4e", 0, 0, 0.4004], ["N", "4e", 0, 0, 0.3013], ["N", "8g", 0, 0.5, 0.0826]]}}, "notes_on_the_results": {"notes": ["Through its 8 N, Ce1 shares faces with 2 Ce, edges with 4 Ce and 8 Ta, and corners with 8 Ce. Through its 9 N, Ce2 shares faces with 5 Ce and 4 Ta, edges with 4 Ce, and corners with 8 Ce and 1 Ta. Through its 5 N, Ta shares faces with 4 Ce, edges with 4 Ce, and corners with 1 Ce and 4 Ta (Ta–N–Ta 161°).", "The magnetic order is undecided, since the lowest states are too close to rank with confidence."]}, "run_times": {"relaxation_and_ground_state": ["r²SCAN single point, 22 runs: from 10 s (11 atoms, 243 k-points, light settings) to 24 min (22 atoms, 288 k-points, spin-polarised) on 4 vCPUs, summing to 63 min.", "r²SCAN single point, 4 runs (22 atoms, spin-polarised): from 41 s (100 k-points, light settings) to 7.6 min (288 k-points) on 16 vCPUs, summing to 11 min.", "r²SCAN single point (22 atoms, 288 k-points, spin-polarised): 35 s on one H100 GPU.", "r²SCAN relaxation, 2 runs (11 atoms, spin-polarised): 5.6 min (243 k-points, 11 steps) and 9.0 min (240 k-points, 12 steps) on 4 vCPUs (Intel Xeon).", "r²SCAN relaxation, 5 runs (spin-polarised): from 81 s (11 atoms, 560 k-points, 6 steps) to 6.7 min (22 atoms, 135 k-points, 6 steps) on 16 vCPUs, summing to 22 min.", "r²SCAN relaxation (22 atoms, 288 k-points, spin-polarised, 5 steps): 68 s on one H100 GPU.", "r²SCAN single point with band energies (11 atoms, 560 k-points, bands at 348 k-points, spin-polarised): 10 min on 4 vCPUs (Intel Xeon Platinum 8124M).", "r²SCAN single point with density of states (11 atoms, 140 k-points, 1,120-point k-mesh for the density of states, spin-polarised): 5.0 min on 4 vCPUs (Intel Xeon Platinum 8488C).", "r²SCAN+SOC single point with density of states (11 atoms, 140 k-points, 1,120-point k-mesh for the density of states): 3.4 min on 16 vCPUs (AMD EPYC).", "Together these used 16 vCPU-hours and 1.7 min of an H100."]}}